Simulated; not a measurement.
{"formula": "CaHg2", "space_group": "P6/mmm", "property": "Bader charges", "method": {"name": "r²SCAN, with Bader's analysis of the density", "program": "our DFT code", "known_error": "In our tests on over 100 crystals, our DFT code's and VASP's mean charges of an element differed by 0.01 e in the median, and by about 0.3 e at most, in perchlorates, where our DFT code's match a calculation with all the electrons."}, "notes": ["A Bader charge is not an oxidation state: in a salt it's usually smaller, and in an alloy it also counts how the atoms share the space.", "Our own script averages the atoms' charges, and gives any maximum of the density on a bond between two like atoms of a non-metal or metalloid to those atoms.", "Electrons between the atoms, as in an electride, count as an atom's unless the density has a maximum there.", "The values leave out spin–orbit coupling."], "values": {"mean_charges_e": {"Ca": 1.42, "Hg": -0.71}, "mean_basin_volumes_Å3": {"Ca": 14.9, "Hg": 30.4}}, "structure": {"cell": {"a": 4.94, "c": 3.576}, "sites": [["Ca", "1a", 0, 0, 0], ["Hg", "2d", "1/3", "2/3", 0.5]], "relaxed_in": "r²SCAN", "starting_structure": "a calculated one from the Materials Project"}, "ground_state": {"method": "r²SCAN", "program": "our DFT code", "energy_above_hull_meV_per_atom": 0, "magnetic_order": "none"}, "run_times": {"this_property": ["Our DFT code, r²SCAN single point with Bader charges (3 atoms, 3,724 k-points): 10 s on 4 vCPUs (AMD EPYC)."]}}